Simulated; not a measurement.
{"formula": "Mg3BiSb", "space_group": "P2_1/m", "property": "Bader charges", "method": {"name": "r²SCAN+rVV10, with Bader's analysis of the density", "program": "our DFT code", "known_error": "In our tests on over 100 crystals, our DFT code's and VASP's mean charges of an element differed by 0.01 e in the median, and by about 0.3 e at most, in perchlorates, where our DFT code's match a calculation with all the electrons."}, "notes": ["A Bader charge is not an oxidation state: in a salt it's usually smaller, and in an alloy it also counts how the atoms share the space.", "Our own script averages the atoms' charges, and gives any maximum of the density on a bond between two like atoms of a non-metal or metalloid to those atoms.", "The values leave out spin–orbit coupling.", "The remaining notes are on the crystal's structure and ground state.", "The ground state's two gaps alone don't show whether spin–orbit coupling has inverted the bands.", "Without spin–orbit coupling, the gap in r²SCAN+rVV10 of a compound of Pb, Bi or Po can be far wider than the real one, as it is in PbTe and Bi₂Te₃.", "With spin–orbit coupling a gap in r²SCAN+rVV10 is usually too narrow, unless the bands are inverted, so it needn't be nearer the real one than the gap without."], "caution": "The crystal's structure or ground state is in some doubt; see the notes after the results.", "values": {"mean_charges_e": {"Mg": 1.53, "Bi": -2.16, "Sb": -2.43}, "mean_basin_volumes_Å3": {"Mg": 8.2, "Bi": 63.9, "Sb": 59.3}}, "structure": {"cell": {"a": 6.697, "b": 4.703, "c": 9.399, "beta": 92.25}, "sites": [["Mg", "2e", 0.0009, 0.25, 0.1502], ["Mg", "2e", 0.4782, 0.25, 0.622], ["Mg", "2e", 0.5141, 0.25, 0.139], ["Bi", "2e", 0.77, 0.25, 0.3965], ["Sb", "2e", 0.7499, 0.25, 0.8874]], "relaxed_in": "r²SCAN+rVV10", "starting_structure": "a calculated one from the Alexandria database"}, "ground_state": {"method": "r²SCAN+rVV10", "program": "our DFT code", "energy_above_hull_meV_per_atom": 31, "magnetic_order": "none"}, "notes_on_the_results": {"notes": ["The remaining notes are on the crystal's structure and ground state.", "Another structure of this formula, one from the Materials Project in space group P3m1, lies 26 meV per atom below the crystal."]}, "run_times": {"this_property": ["Our DFT code, r²SCAN+rVV10 single point with Bader charges (10 atoms, 140 k-points): 9 s on 16 vCPUs (AMD EPYC)."]}}